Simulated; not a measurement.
{"formula": "Cd3Te2Se", "space_group": "Cc", "property": "Seebeck coefficient against doping and temperature", "of": {"carriers": "holes"}, "method": {"name": "Boltzmann equation at a constant relaxation time, on r²SCAN's bands with spin–orbit coupling and without rVV10", "program": "The DFT code and BoltzTraP2 26.3.1", "known_error": "In our tests on 18 doped crystals with gaps under 1 eV in r²SCAN, it missed 76 measured coefficients by 24 μV/K in the median, and nine in ten by under 100."}, "notes": ["BoltzTraP2 interpolated the bands from 213 k-points that symmetry leaves distinct, and misses further points near the edges by about 1 meV.", "Each mass is that of one parabolic band with as many holes and the same conductivity or Seebeck coefficient.", "The values without an axis are for grains of all orientations side by side. In so low a symmetry the axes are the conductivity's principal ones, which are found anew at each doping and temperature.", "While one sign of carrier conducts, the coefficient depends on how the relaxation time changes with energy, and not on its length. The second set of values has scattering in proportion to the density of states, which in doped crystals missed measurements by more, nearly always falling short, and sometimes had the wrong sign.", "The highest power factor is sought among the dopings of 10¹⁷ to 10²¹ per cm³ that give the coefficient the carriers' own sign, and leave the Fermi level within 0.5 eV of the gap.", "Doping only moves the Fermi level in the static crystal's bands, which is crude at 10²¹ per cm³. Phonon drag and polarons are left out, and whether the crystal can be so doped or so heated isn't calculated.", "The remaining notes are on the crystal's structure and ground state.", "Without spin–orbit coupling, a narrow gap in r²SCAN+rVV10 of a compound of Sb, Te, Hg or Tl can be too wide as well as too narrow.", "With spin–orbit coupling a gap in r²SCAN+rVV10 is usually too narrow, so it needn't be nearer the real one than the gap without."], "caution": "Some of these results are doubtful; see the notes after them.", "values": {"net_doping_per_cm3": [1e+18, 1e+19, 1e+20, 1e+21], "seebeck_coefficient_microvolt_per_K": {"300 K": [474, 283, 122, 37], "600 K": [582, 386, 201, 69], "900 K": [592, 445, 254, 96]}, "seebeck_coefficient_with_scattering_by_density_of_states_microvolt_per_K": {"300 K": [369, 192, 75, 9], "600 K": [498, 306, 136, 21], "900 K": [-118, 354, 183, 39]}, "seebeck_coefficient_by_axis_microvolt_per_K": {"best conducting": {"300 K": [455, 268, 117, 38], "600 K": [574, 378, 196, 71], "900 K": [594, 441, 252, 100]}, "second": {"300 K": [483, 291, 125, 39], "600 K": [588, 391, 205, 73], "900 K": [595, 451, 260, 100]}, "third": {"300 K": [494, 299, 126, 34], "600 K": [588, 391, 202, 62], "900 K": [586, 444, 251, 87]}}, "conductivity_over_relaxation_time_1e18_per_ohm_m_s": {"300 K": [0.044, 0.43, 4.0, 32], "600 K": [0.039, 0.39, 3.8, 31], "900 K": [0.037, 0.36, 3.5, 28]}, "conductivity_over_relaxation_time_by_axis_1e18_per_ohm_m_s": {"best conducting": {"300 K": [0.058, 0.55, 4.7, 36], "600 K": [0.047, 0.46, 4.3, 34], "900 K": [0.043, 0.41, 4.0, 32]}, "second": {"300 K": [0.039, 0.38, 3.8, 31], "600 K": [0.037, 0.36, 3.6, 30], "900 K": [0.036, 0.34, 3.3, 28]}, "third": {"300 K": [0.036, 0.36, 3.7, 29], "600 K": [0.035, 0.35, 3.5, 27], "900 K": [0.034, 0.32, 3.2, 25]}}, "undoped_seebeck_coefficient_microvolt_per_K": {"600 K": -552, "900 K": -368}, "undoped_seebeck_coefficient_with_scattering_by_density_of_states_microvolt_per_K": {"600 K": -739, "900 K": -487}, "undoped_seebeck_coefficient_by_axis_microvolt_per_K": {"best conducting": {"600 K": -515, "900 K": -344}, "second": {"600 K": -568, "900 K": -375}, "third": {"600 K": -575, "900 K": -384}}, "undoped_conductivity_over_relaxation_time_1e18_per_ohm_m_s": {"600 K": 0.00062, "900 K": 0.02}, "undoped_conductivity_over_relaxation_time_by_axis_1e18_per_ohm_m_s": {"best conducting": {"600 K": 0.00063, "900 K": 0.021}, "second": {"600 K": 0.00061, "900 K": 0.02}, "third": {"600 K": 0.00061, "900 K": 0.02}}, "undoped_carriers_of_each_sign_per_cm3": {"600 K": 2100000000000000.0, "900 K": 7.7e+16}, "fermi_level_below_the_valence_band_top_eV": {"300 K": [-0.07, 0.0, 0.09, 0.32], "600 K": [-0.21, -0.09, 0.05, 0.31], "900 K": [-0.37, -0.19, 0.0, 0.29]}, "conductivity_mass_in_electron_masses": {"300 K": [0.64, 0.65, 0.7, 0.88], "600 K": [0.71, 0.72, 0.74, 0.92], "900 K": [0.78, 0.79, 0.81, 0.99]}, "seebeck_mass_in_electron_masses": {"300 K": [0.86, 0.89, 0.99, 1.2], "600 K": [1.0, 1.0, 1.0, 1.2], "900 K": [1.1, 1.1, 1.1, 1.1]}, "highest_power_factor_over_relaxation_time_1e10_W_per_m_K2_s": {"300 K": 6.0, "600 K": 18, "900 K": 30}, "doping_at_that_power_factor_per_cm3": {"300 K": 1e+20, "600 K": 3e+20, "900 K": 4e+20}, "seebeck_coefficient_at_that_power_factor_microvolt_per_K": {"300 K": 124, "600 K": 125, "900 K": 145}, "gap_of_these_bands_eV": 0.88}, "structure": {"cell": {"a": 7.808, "b": 13.531, "c": 7.801, "beta": 109.37}, "sites": [["Cd", "4a", 0, 0.0756, 0], ["Cd", "4a", 0.0038, 0.2404, 0.5182], ["Cd", "4a", 0.0236, 0.4164, 0.0196], ["Te", "4a", 0.3831, 0.0846, 0.1373], ["Te", "4a", 0.3844, 0.2533, 0.6368], ["Se", "4a", 0.3839, 0.42, 0.138]], "relaxed_in": "r²SCAN+rVV10", "starting_structure": "a calculated one from the Alexandria database"}, "ground_state": {"method": "r²SCAN+rVV10", "program": "dft", "energy_above_hull_meV_per_atom": 7, "magnetic_order": "none"}, "notes_on_the_results": {"notes": ["The undoped crystal's own electrons and holes change the coefficient by 10 μV/K or more up to 10¹⁸ per cm³ at 900 K, and the second set's often at heavier doping and lower temperature too. Those values hang on the gap, and on giving electrons and holes the same relaxation time. r²SCAN usually makes a gap too narrow. HSE06 gives these bands a gap of 1.23 eV.", "The bands have a gap of 0.88 eV, against a gap of 1.09 eV without spin–orbit coupling.", "Within 0.3 eV of their top, the valence bands have maxima at Γ (one valley) and at Γ (one valley, 0.04 eV lower).", "The undoped values hang on the gap, and the coefficient above all on the assumption that electrons and holes have the same relaxation time. At 600 and 900 K they hold only for a perfect crystal, since a real one's defects can outnumber so few carriers. At 300 K the gap is too wide for the sums to give them."]}, "run_times": {"this_property": ["r²SCAN single point, 2 runs (12 atoms): 49 s (3×3×3 k-mesh) and 52 s (108 k-points) on 4 vCPUs.", "r²SCAN single point with band energies, 2 runs (12 atoms, 3×3×3 k-mesh): 15 s (bands at 5 k-points) and 65 s (bands at 80 k-points) on 4 vCPUs.", "r²SCAN+SOC single point with band energies, 4 runs (12 atoms, 3×3×3 k-mesh): from 50 s (bands at 33 k-points) to 2.3 min (bands at 115 k-points) on 16 vCPUs (AMD EPYC), summing to 5.1 min.", "BoltzTraP2, band interpolation and Boltzmann transport (12 atoms, 12 bands, 213 irreducible k-points): 14 s on 4 vCPUs (AMD EPYC).", "BoltzTraP2, band interpolation and search for valleys (12 atoms, 12 bands, 213 irreducible k-points): 11 s on 4 vCPUs (AMD EPYC).", "Together these used 95 vCPU-minutes."]}}